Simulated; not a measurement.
{"formula": "Rh5Zn2SnB2", "space_group": "P4/mbm", "property": "electric field gradients and quadrupole couplings", "method": {"name": "r²SCAN", "program": "dft", "known_error": "In our tests on 74 crystals, 83 quadrupole couplings of various elements lay typically 10% from the measured ones, and within 25% four times in five, though small ones can be far off."}, "notes": ["The gradients are for atoms at rest. Vzz is the tensor's principal value of largest size. A coupling is the size of eQVzz/h, for the isotope's tabulated quadrupole moment Q (Stone, IAEA, INDC(NDS)-0833, 2021). A site's number counts its element's sites in the structure's order.", "Spin–orbit coupling is left out, which can move the gradients at and beside Sn. In our tests it moved some heavy elements' by next to nothing, and Bi's in Bi₂Se₃ by over half."], "caution": "Some of these results are doubtful; see the notes after them.", "values": {"sites": {"Rh1": {"Vzz_1e21_V_per_m2": -3.29, "asymmetry": 0.15}, "Rh2": {"Vzz_1e21_V_per_m2": -1.45, "asymmetry": 0.76}, "Zn": {"Vzz_1e21_V_per_m2": 1.43, "asymmetry": 0.79, "isotope": "67Zn", "quadrupole_coupling_size_MHz": 4.22, "highest_NQR_line_MHz": 1.16}, "Sn": {"Vzz_1e21_V_per_m2": 11.2, "asymmetry": 0.0}, "B": {"Vzz_1e21_V_per_m2": 0.38, "asymmetry": 0.55, "Vzz_axis": "at right angles to c", "isotope": "11B", "quadrupole_coupling_size_MHz": 0.373, "highest_NQR_line_MHz": 0.196}}}, "structure": {"cell": {"a": 9.48, "c": 2.918}, "sites": [["Rh", "2c", 0, 0.5, 0.5], ["Rh", "8j", 0.0765, 0.2199, 0.5], ["Zn", "4g", 0.1754, 0.6754, 0], ["Sn", "2a", 0, 0, 0], ["B", "4g", 0.3772, 0.8772, 0]], "relaxed_in": "r²SCAN", "starting_structure": "a calculated one from the Alexandria database"}, "ground_state": {"method": "r²SCAN", "program": "dft", "energy_above_hull_meV_per_atom": 93, "magnetic_order": "none"}, "notes_on_the_results": {"notes": ["By Löwdin's projections, B's p orbital along the axis of Vzz holds 0.86 electrons, and the two across it 0.86 each on average. These counts move charge from anions to cations, so they compare only between sites with like neighbours, and to about 0.03 electron. In our tests an imbalance of under 0.2 electron followed the gradient poorly.", "At Rh1, Rh2, Zn and Sn, a coarser mesh of k-points may change the gradient by up to a quarter, or by 0.04 × 10²¹ V/m² where it is small."]}, "run_times": {"this_property": ["r²SCAN single point with electric field gradients, 2 runs (20 atoms): 21 s (324 k-points) and 29 s (700 k-points) on 16 vCPUs (Intel Xeon).", "r²SCAN single point (20 atoms, 324 k-points): 39 s on 16 vCPUs (Intel Xeon).", "Together these used 24 vCPU-minutes."]}}